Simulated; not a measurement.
{"formula": "SrCaN", "space_group": "R3m", "property": "relaxed structure and formation energy", "method": {"name": "r²SCAN+rVV10", "program": "dft", "known_error": "On layered crystals in our tests, it missed measured formation enthalpies by 0.08 eV per atom and volumes by 1.9% on average. Its competing phases and elements may have used any of our builds. Put on one zero, their energies agreed within 0.13 meV per atom in nine of ten, but about one magnetic run in fifty ended in another state."}, "notes": ["A learned potential took the relaxation's first steps, and DFT finished it. No distortion of lower symmetry was looked for, except any that an order of spins or orbitals brings, so the crystal may be unstable against one.", "The hull is built from a list of measured and predicted phases of these elements, in the same method. Most of those were relaxed by a learned potential and then loosely by DFT, which in a few left the potential's cell as it was.", "The states at the Fermi level are averaged over about 0.1 eV.", "The formation energy is relative to fcc Sr (ferromagnetic in r²SCAN+rVV10, unlike the real metal; the moments lower that metal by about 8 meV per Sr atom), fcc Ca and N₂ molecules."], "caution": "Some of these results are doubtful; see the notes after them.", "structure": {"cell": {"a": 3.695, "c": 20.044}, "sites": [["Sr", "3a", 0, 0, 0], ["Ca", "3a", 0, 0, 0.4637], ["N", "3a", 0, 0, 0.737]], "relaxed_in": "r²SCAN+rVV10", "before_relaxation": {"source": "a calculated one, made by putting other elements into a structure from the Materials Project or the Crystallography Open Database and relaxing it with the learned potential PET-OMat", "space_group": "R3m", "cell": {"a": 3.733, "c": 20.37}, "sites": [["Sr", "3a", 0, 0, 0], ["Ca", "3a", 0, 0, 0.4624], ["N", "3a", 0, 0, 0.7366]]}}, "values": {"formation_energy_eV_per_atom": -0.809, "energy_above_hull_meV_per_atom": 19, "cohesive_energy_eV_per_atom": 3.79, "band_gap_eV": 0.0, "states_at_fermi_level_per_eV_per_atom": 0.28, "unenhanced_sommerfeld_coefficient_mJ_per_K2_per_mol_of_atoms": 0.65, "density_g_per_cm3": 2.98, "volume_Å3_per_atom": 26.33, "magnetic_order": "none", "dimensions_of_bonding": 2, "is_polar": true, "nearest_neighbours_Å": {"Ca–N": 2.45, "Sr–N": 2.56}, "neighbours": {"Sr": "3 N at 2.56 Å [SrN₃, with angles of 93°]", "Ca": "3 N at 2.45 Å [CaN₃, with angles of 98°]", "N": "3 Ca at 2.45 Å and 3 Sr at 2.56 Å [NCa₃Sr₃ octahedron, angles 85 to 98°]"}, "shortest_distances_of_other_pairs_Å": {"Sr–Ca": 3.37, "Sr–Sr": 3.69, "Ca–Ca": 3.69}, "lowest_mixture_of_other_formulas": [{"formula": "Ca2N", "space_group": "R-3m", "share_of_atoms": 0.5, "formation_energy_eV_per_atom": -0.931, "structure_is_from": "the Materials Project"}, {"formula": "Sr2N", "space_group": "R-3m", "share_of_atoms": 0.5, "formation_energy_eV_per_atom": -0.724, "structure_is_from": "the Materials Project"}], "energy_above_that_mixture_meV_per_atom": 19}, "notes_on_the_results": {"notes": ["Through its 3 N, Sr shares edges with 3 Ca, and corners with 6 Sr (Sr–N–Sr 93°) and 3 Ca. Through its 3 N, Ca shares edges with 3 Sr, and corners with 3 Sr and 6 Ca (Ca–N–Ca 98°).", "The strongest bonds, judged by their lengths, form layers, and the shortest contact between those is Sr–Ca at 4.59 Å.", "Another structure of this formula, one from Alexandria in space group C2/m, lies 14 meV per atom below the crystal. That structure has a formation energy of −0.822 eV per atom and 26.5 Å³ per atom, and is listed with 6 atoms in its primitive cell. On its own mesh of k-points, that structure's gap is zero in r²SCAN+rVV10.", "No moments survive from a start with parallel spins."]}, "run_times": {"relaxation_and_ground_state": ["r²SCAN+rVV10 single point, 3 runs (3 atoms): from 6 s (400 k-points, light settings) to 18 s (400 k-points, spin-polarised, light settings) on 4 vCPUs, summing to 38 s.", "r²SCAN+rVV10 relaxation (3 atoms, 500 k-points, 6 steps): 14 s on 4 vCPUs (AMD EPYC).", "r²SCAN+rVV10 relaxation (3 atoms, 2,916 k-points, 5 steps): 17 s on 16 vCPUs (AMD EPYC).", "r²SCAN+rVV10 single point with band energies (3 atoms, 578 k-points, bands at 300 k-points): 14 s on 4 vCPUs (AMD EPYC).", "Together these used 8.9 vCPU-minutes."]}}